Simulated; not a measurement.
{"formula": "Mg2PtSi", "space_group": "P6_3/mmc", "property": "orbital make-up of the electronic states", "method": {"name": "r²SCAN, with Löwdin's projections of the states", "program": "our DFT code", "known_error": "In our tests on 61 crystals, our DFT code and VASP agreed within 0.05 eV on a centre and 1 point on a share nine times in ten, but another choice of orbitals often changes a share by 10 to 60% of itself, and typically moves a centre by 0.1 eV, or by 0.3 for an early metal's d and 0.7 for a metal's p."}, "notes": ["Our DFT code projects the states on free atoms' orbitals, made orthogonal by Löwdin's method, and our own script averages over energy, so counts and shares are approximate.", "A shell's centre is the mean energy of the middle 80% of its filled states, over all its element's atoms, and its marks are the means around their 10% and 90% points. Its count includes its share of the bonds, so a formally empty shell has one too.", "Energies are from the Fermi level, and states are counted down to −12 eV, or −17 for Si 3p. A shell may have gaps between its marks, so its centre is a mean and needn't be a level. Weight in a distant band can pull a mark far out, and the centre too.", "Densities of states are of both spins, and are converged to about 5%, except beside narrow peaks and in dips. Those at the Fermi level are averaged over about 0.1 eV, so beside a steep edge they take in its tail.", "The rest of the states lies in shells that aren't named, such as most elements' outer s, or in no orbital, as between the atoms. Most metals' empty p shells aren't projected on, so their neighbours' counts and shares take in part of that weight.", "These states are calculated without spin–orbit coupling, which would split Pt 5d."], "structure": {"cell": {"a": 4.276, "c": 8.515}, "sites": [["Mg", "4f", "1/3", "2/3", 0.5851], ["Pt", "2c", "1/3", "2/3", 0.25], ["Si", "2b", 0, 0, 0.25]], "relaxed_in": "r²SCAN", "starting_structure": "a measured one from the Crystallography Open Database"}, "values": {"filled_shells": {"Pt 5d": {"electrons_per_atom": 9.2, "centre_eV": -4.89, "lower_mark_eV": -6.4, "upper_mark_eV": -3.1}, "Si 3p": {"electrons_per_atom": 3.6, "centre_eV": -4.19, "lower_mark_eV": -7.0, "upper_mark_eV": -1.2}}, "states_at_the_fermi_level_per_eV_per_atom": 0.2, "mean_states_per_eV_per_atom_in_ranges_from_the_fermi_level": {"−1.5 to 0 eV": 0.17, "−0.3 to 0 eV": 0.17, "0 to 0.3 eV": 0.29, "0 to 1.5 eV": 0.26}, "shares_at_the_fermi_level_percent": {"Si 3p": 45, "Pt 5d": 16, "the rest": 39}, "states_at_the_fermi_level_per_eV_per_atom_of_its_element": {"Pt 5d": 0.13, "Si 3p": 0.36}}, "ground_state": {"method": "r²SCAN", "program": "our DFT code", "energy_above_hull_meV_per_atom": 0, "magnetic_order": "none"}, "notes_on_the_results": {"notes": ["Within 1.5 eV of the Fermi level the density of states, per eV and atom and averaged over about 0.1 eV, is highest (0.36) at the lower end of that range. Within 1.5 eV of the Fermi level it is lowest (0.13) at −1.00 eV."]}, "run_times": {"this_property": ["Our DFT code, r²SCAN single point with density of states (8 atoms, 400 k-points, 2,592-point k-mesh for the density of states): 16 s on 4 vCPUs (AMD EPYC)."]}}